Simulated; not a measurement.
{"title": "The resistivity that dilute Sb adds to Ru", "method": "Plane-wave PAW DFT in our DFT code, at 570 eV with a Fermi–Dirac smearing of 0.1 eV. In a small cell of 72 sites, r²SCAN relaxed each defect from one or more shaken starts with no symmetry, and the lowest end was searched for lower electronic and magnetic states in each functional but LAK, which is run without spin, and only where r²SCAN finds no moment. A moment that gains under 0.01 eV is dropped. That form, and up to two within 0.2 eV of it, were then relaxed with their symmetry held in a large cell of 216 sites at the crystal's own lattice, which chose between them. The resistivity is that of a lone defect in the infinite metal, to all orders in the large cell's self-consistent potential (on 4×4×4 k-points), and is averaged over its equivalent sites and orientations. One at.% is one defect for each 100 of the crystal's atoms. PBEsol, RPBE and LAK take the same structure, scaled to their own volume of the crystal. It's the cold, dilute limit, with no phonons, clusters or Kondo effect, and with no spin–orbit coupling unless that is named.", "our tests": "In our r²SCAN tests on about ten symmetric defects in six good metals, a denser mesh or a smearing of 0.04 eV changed the resistivity by at most 2%, and a cell of half the size by at most 4% (or 5% for one very weak scatterer). On 28 impurities' places, about twice as many fresh starts of the same kinds found nothing lower by more than about 0.01 eV, but other kinds of start often did. The functionals' spread is no bound on the error. Where H, B, C, N, O, F, P, S, Cl or Ar stands for a host atom, it was also searched from farther off that site. That found a lower form or pair at about one site in five, as their records say. Other guests had that search only in a few roomy hosts. About 600 of the searched sites also had a wider search in VASP, which led to a still lower form or pair at about 4% of them, so some of the rest probably have one too.", "lab check": "This method passed its lab check on elemental metals. The main method differed from the measured residual resistivities of 67 solutes and vacancies, in 12 elemental metals, by 30% on average, where our limit for passing is 35%. The 6 vacancies were off by a factor of 1.6 on average (5 too high), and the 12 solutes in cobalt by a factor of 1.6 on average (11 too low). The worst was a magnetic solute, too low by a factor of 4.9 in r²SCAN, but within a quarter in three other functionals. The main method differed from 6 less certain values, among them Ru's only two, by a factor of 2.3 on average. We found no measurement for Rh, Ir or a compound.", "host": {"formula": "Ru", "structure": "hcp", "space group": "P6_3/mmc (194)", "a, b and c in r²SCAN, Å": [2.705, 2.705, 4.264]}, "defects": [{"defect": "Sb on the Ru site", "the added resistivity in the dilute limit, in µΩ·cm per at.%, as a mean over directions": {"r²SCAN": 8.34, "PBEsol": 8.38, "RPBE": 8.44, "LAK": 8.47}, "the methods' range, as % of their mean": 2, "that resistivity along each axis, in r²SCAN": {"a": 8.92, "c": 7.19}, "that resistivity from the small cell, in r²SCAN": {"relaxed": 8.3, "with the host's atoms left on their sites": 7.77}, "the relaxed defect, in r²SCAN": {"nearest atoms' distances from it, Å (and those of their sites in the perfect crystal)": ["6 Ru at 2.71 (2.64)", "6 Ru at 2.76 (2.70)"], "largest move of a host atom, Å": 0.07, "swelling of the crystal at a fixed number of sites, Å³, from the stress": 6.3, "Bader charge, e": 0.42}, "search": {"starts": 1}}], "series": ["The resistivity of Sb in place of an atom in conductors for wiring", "The resistivity of foreign atoms on the Ru site of Ru"], "structures, in r²SCAN": {"crystal": {"primitive vectors, Å": [[2.7045, 0.0, 0.0], [-1.3523, 2.3422, 0.0], [0.0, 0.0, 4.2635]], "atoms, Å": ["Ru 0 1.5615 1.0659", "Ru 1.3523 0.7807 3.1976"], "supercell, in primitive vectors": [[3, -3, 0], [-3, -6, 0], [0, 0, -4]]}, "Sb on the Ru site": {"place in the crystal, Å": [0.0, 1.561, 1.066], "nearest atoms, from there": ["Sb 0 0 0", "Ru 0 1.595 -2.196", "Ru 0 1.595 2.196", "Ru 1.381 -0.798 -2.196", "Ru 1.381 -0.798 2.196", "Ru -1.381 -0.798 -2.196", "Ru -1.381 -0.798 2.196", "Ru 2.765 0.012 0", "Ru 1.393 2.388 0", "Ru -1.393 2.388 0", "Ru 1.372 -2.401 0", "Ru -1.372 -2.401 0", "Ru -2.765 0.012 0", "Ru 2.706 1.563 -2.141", "Ru 2.706 1.563 2.141", "Ru 0 -3.125 -2.141", "Ru 0 -3.125 2.141", "Ru -2.706 1.563 -2.141", "Ru -2.706 1.563 2.141", "Ru 0 0 4.264", "Ru 0 0 -4.264"]}}, "run_times": ["r²SCAN relaxation of the perfect crystal in our DFT code (2 atoms): 9 s on 8 vCPUs (AMD EPYC).", "r²SCAN relaxations from several starts, without symmetry, in our DFT code (72 atoms): 956 s on 16 vCPUs (AMD EPYC).", "r²SCAN search for lower electronic states in our DFT code (72 atoms): 729 s on 16 vCPUs (AMD EPYC).", "PBEsol stresses of the perfect crystal, for its volume, in our DFT code (2 atoms): 14 s on 8 vCPUs (AMD EPYC).", "PBEsol search for lower electronic states in our DFT code (72 atoms): 155 s on 16 vCPUs (AMD EPYC).", "RPBE stresses of the perfect crystal, for its volume, in our DFT code (2 atoms): 15 s on 8 vCPUs (AMD EPYC).", "RPBE search for lower electronic states in our DFT code (72 atoms): 191 s on 16 vCPUs (AMD EPYC).", "r²SCAN relaxation in our DFT code (216 atoms): 491 s on 16 vCPUs (AMD EPYC).", "r²SCAN residual resistivity in our DFT code, 3 runs (72 to 216 atoms): 131 to 1,194 s each on 16 vCPUs (AMD EPYC, Intel Xeon).", "PBEsol residual resistivity in our DFT code (216 atoms): 598 s on 16 vCPUs (AMD EPYC).", "RPBE residual resistivity in our DFT code (216 atoms): 485 s on 16 vCPUs (AMD EPYC).", "LAK stresses of the perfect crystal, for its volume, in our DFT code (2 atoms): 19 s on 8 vCPUs (AMD EPYC).", "LAK residual resistivity in our DFT code, in which at least one calculation stopped for want of memory: 787 s on 16 vCPUs (Intel Xeon).", "LAK residual resistivity in our DFT code (216 atoms): 35 s on one H100.", "r²SCAN single point on the perfect supercell in our DFT code, 2 runs (72 to 216 atoms): 18 to 61 s each on 16 vCPUs (AMD EPYC).", "PBEsol single point on the perfect supercell in our DFT code (216 atoms): 57 s on 16 vCPUs (AMD EPYC).", "RPBE single point on the perfect supercell in our DFT code (216 atoms): 56 s on 16 vCPUs (AMD EPYC).", "r²SCAN stresses of the perfect crystal, for its volume, in our DFT code (2 atoms): 17 s on 8 vCPUs (AMD EPYC)."]}